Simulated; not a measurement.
{"formula": "CdSnSbP", "space_group": "I2_12_12_1", "property": "Seebeck coefficient against doping and temperature", "of": {"carriers": "electrons"}, "method": {"name": "Boltzmann equation at a constant relaxation time, on HSE06's bands with spin–orbit coupling, as our own script fitted them to its levels and r²SCAN's", "program": "The DFT code and BoltzTraP2 26.3.1", "known_error": "In our tests on five undoped semimetals at 300 K, it had the wrong sign in two, and missed the measured coefficients by 8 to 79 μV/K, while it gave another, Fe₂VAl, a false gap of about 1 eV. In later tests with the DFT code on ScAs and WSi₂, whose bands overlap by over 1 eV, it had the right signs, and missed their small coefficients by up to 7 μV/K. In our tests on 16 doped crystals with gaps under 1 eV in r²SCAN, it missed 66 measured coefficients by 20 μV/K in the median, and nine in ten by under 70."}, "notes": ["BoltzTraP2 interpolated the bands from 116 k-points that symmetry leaves distinct, and misses further points near the edges by about 3 meV.", "The undoped values hang on the gap, and the coefficient above all on the assumption that electrons and holes have the same relaxation time. At 300 K they hold only for a perfect crystal, since a real one's defects can outnumber so few carriers.", "Each mass is that of one parabolic band with as many electrons and the same conductivity or Seebeck coefficient. Those are of the electrons alone, and count the undoped crystal's own among them.", "The values without an axis are for grains of all orientations side by side.", "While one sign of carrier conducts, the coefficient depends on how the relaxation time changes with energy, and not on its length. The second set of values has scattering in proportion to the density of states, which in doped crystals missed measurements by more, nearly always falling short, and sometimes had the wrong sign.", "Doping only moves the Fermi level in the static crystal's bands, which is crude at 10²¹ per cm³. Phonon drag and polarons are left out, and whether the crystal can be so doped or so heated isn't calculated."], "caution": "Some of these results are doubtful; see the notes after them.", "structure": {"cell": {"a": 6.127, "b": 6.263, "c": 12.296}, "sites": [["Cd", "4c", 0, 0.25, 0.1033], ["Sn", "4c", 0, 0.25, 0.6174], ["Sb", "4a", 0.2354, 0, 0.25], ["P", "4b", 0.25, 0.516, 0]], "relaxed_in": "r²SCAN+rVV10", "starting_structure": "a calculated one from the Open Quantum Materials Database"}, "values": {"net_doping_per_cm3": [1e+18, 1e+19, 1e+20, 1e+21], "seebeck_coefficient_microvolt_per_K": {"300 K": [-124, -44, null, null], "600 K": [-205, -94, null, null], "900 K": [-170, -152, -116, null]}, "seebeck_coefficient_with_scattering_by_density_of_states_microvolt_per_K": {"300 K": [-64, -2, null, null], "600 K": [-130, -14, null, null], "900 K": [-138, -39, 34, null]}, "seebeck_coefficient_by_axis_microvolt_per_K": {"a": {"300 K": [-122, -43, null, null], "600 K": [-202, -92, null, null], "900 K": [-165, -149, -116, null]}, "b": {"300 K": [-124, -44, null, null], "600 K": [-204, -95, null, null], "900 K": [-164, -157, -125, null]}, "c": {"300 K": [-126, -45, null, null], "600 K": [-208, -95, null, null], "900 K": [-181, -152, -108, null]}}, "conductivity_over_relaxation_time_1e18_per_ohm_m_s": {"300 K": [0.47, 2.8, null, null], "600 K": [0.41, 2.6, null, null], "900 K": [0.63, 2.3, 12, null]}, "conductivity_over_relaxation_time_by_axis_1e18_per_ohm_m_s": {"a": {"300 K": [0.51, 2.9, null, null], "600 K": [0.43, 2.7, null, null], "900 K": [0.67, 2.4, 13, null]}, "b": {"300 K": [0.44, 2.6, null, null], "600 K": [0.38, 2.4, null, null], "900 K": [0.59, 2.2, 13, null]}, "c": {"300 K": [0.46, 2.9, null, null], "600 K": [0.4, 2.7, null, null], "900 K": [0.63, 2.4, 12, null]}}, "undoped_seebeck_coefficient_microvolt_per_K": {"300 K": -344, "600 K": -188, "900 K": -132}, "undoped_seebeck_coefficient_with_scattering_by_density_of_states_microvolt_per_K": {"300 K": -478, "600 K": -239, "900 K": -160}, "undoped_seebeck_coefficient_by_axis_microvolt_per_K": {"a": {"300 K": -317, "600 K": -182, "900 K": -127}, "b": {"300 K": -335, "600 K": -178, "900 K": -120}, "c": {"300 K": -385, "600 K": -205, "900 K": -150}}, "undoped_conductivity_over_relaxation_time_1e18_per_ohm_m_s": {"300 K": 0.0024, "600 K": 0.11, "900 K": 0.5}, "undoped_conductivity_over_relaxation_time_by_axis_1e18_per_ohm_m_s": {"a": {"300 K": 0.0027, "600 K": 0.12, "900 K": 0.54}, "b": {"300 K": 0.0022, "600 K": 0.11, "900 K": 0.48}, "c": {"300 K": 0.0023, "600 K": 0.11, "900 K": 0.5}}, "undoped_carriers_of_each_sign_per_cm3": {"300 K": 3600000000000000.0, "600 K": 2.3e+17, "900 K": 1.4e+18}, "fermi_level_above_the_conduction_band_bottom_eV": {"300 K": [0.07, 0.25, null, null], "600 K": [0.03, 0.23, null, null], "900 K": [0.01, 0.18, 0.49, null]}, "conductivity_mass_in_electron_masses": {"300 K": [0.06, 0.1, null, null], "600 K": [0.073, 0.11, null, null], "900 K": [0.096, 0.12, 0.23, null]}, "seebeck_mass_in_electron_masses": {"300 K": [0.047, 0.068, null, null], "600 K": [0.054, 0.078, null, null], "900 K": [0.073, 0.1, 0.31, null]}, "highest_power_factor_over_relaxation_time_1e10_W_per_m_K2_s": {"300 K": 2.2, "600 K": 8.0, "900 K": 17}, "doping_at_that_power_factor_per_cm3": {"300 K": 7e+19, "600 K": 8e+19, "900 K": 1e+20}, "seebeck_coefficient_at_that_power_factor_microvolt_per_K": {"300 K": -46, "600 K": -84, "900 K": -116}, "with_a_coefficient_of_at_least_100_microvolt_per_K": {"highest_power_factor_over_relaxation_time_1e10_W_per_m_K2_s": {"300 K": 0.72, "600 K": 2.2}, "doping_at_that_power_factor_per_cm3": {"300 K": 8e+17, "600 K": 8e+18}, "seebeck_coefficient_at_that_power_factor_microvolt_per_K": {"300 K": -135, "600 K": -101}}, "gap_of_these_bands_eV": 0.28}, "ground_state": {"method": "r²SCAN+rVV10", "program": "dft", "energy_above_hull_meV_per_atom": 44, "magnetic_order": "none"}, "notes_on_the_results": {"notes": ["The bands are r²SCAN's, corrected by a fit to HSE06's own levels at 70 k-points. Near the edges the fit misses a point that is left out of it by about 28 meV, on average.", "The bands have a gap of 0.28 eV, against a gap of 0.01 eV in r²SCAN with spin–orbit coupling. HSE06 was made self-consistent on a thin k-mesh, which can widen a narrow gap by about 0.05 eV.", "Within 0.3 eV of their bottom, the conduction bands have minima at Γ (one valley).", "The undoped crystal's own electrons and holes change the coefficient by 10 μV/K or more up to 10¹⁸ per cm³ at 900 K, and the second set's often at heavier doping and lower temperature too. Those values hang on the gap, and on giving electrons and holes the same relaxation time.", "A null Seebeck coefficient at one doping is where the Fermi level would lie over 0.5 eV beyond the gap, which wasn't calculated.", "The highest power factor is sought among the dopings of 10¹⁷ to 10²¹ per cm³ that give the coefficient the carriers' own sign, and leave the Fermi level within 0.5 eV of the gap. At 300, 600 and 900 K it is still rising at one of those limits. At 300 and 600 K its coefficient is under 100 μV/K in size, so the carriers' own conduction of heat would leave a poor thermoelectric.", "The remaining notes are on the crystal's structure and ground state.", "In r²SCAN+rVV10, a gap as narrow as this crystal's is often half the real one, or less."]}, "run_times": {"this_property": ["r²SCAN single point, 2 runs (8 atoms): 5 s (36 k-points) and 18 s (180 k-points) on 4 vCPUs (AMD EPYC).", "r²SCAN single point with band energies, 3 runs (8 atoms, 96 k-points): from 7 s (bands at 4 k-points) to 32 s (bands at 95 k-points) on 4 vCPUs (AMD EPYC), summing to 49 s.", "r²SCAN+SOC single point with band energies, 6 runs (8 atoms, 75 k-points): from 11 s (bands at 6 k-points) to 28 s (bands at 70 k-points) on 16 vCPUs (AMD EPYC), summing to 1.7 min.", "Gaussian-process model of a hybrid's correction to the bands, 5 runs: 1 to 2 s each on 4 vCPUs (AMD EPYC), summing to 9 s.", "HSE06+SOC single point with band energies, 4 runs (8 atoms, 16 k-points, light settings): from 1.9 min to 2.4 min (both of those: bands at 15 k-points) on 16 vCPUs (AMD EPYC), summing to 8.5 min.", "BoltzTraP2, band interpolation and Boltzmann transport (8 atoms, 10 bands, 116 irreducible k-points): 15 s on 4 vCPUs (AMD EPYC).", "BoltzTraP2, band interpolation and search for valleys (8 atoms, 10 bands, 116 irreducible k-points): 12 s on 4 vCPUs (AMD EPYC).", "Together these used 2.8 vCPU-hours."]}}